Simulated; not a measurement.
{"formula": "Li2CaSiS4", "space_group": "I-42m", "property": "relaxed structure and formation energy", "method": {"name": "r²SCAN", "program": "dft", "known_error": "On compounds other than oxides and halides in our tests, it missed measured formation enthalpies by 0.06 eV per atom and volumes by 1.6% on average. Its competing phases and elements may have used any of our builds. Put on one zero, their energies agreed within 0.13 meV per atom in nine of ten, but about one magnetic run in fifty ended in another state."}, "notes": ["A learned potential took the relaxation's first steps, and DFT finished it. No distortion of lower symmetry was looked for, except any that an order of spins or orbitals brings, so the crystal may be unstable against one.", "The hull is built from a list of measured and predicted phases of these elements, in the same method. Most of those were relaxed by a learned potential and then loosely by DFT, which in a few left the potential's cell as it was.", "The formation energy is relative to bcc Li, fcc Ca, diamond Si and orthorhombic S₈.", "Our list of phases has no other structure of this formula, so none was compared.", "The gap in r²SCAN is typically 20 to 30% too narrow, by our tests."], "values": {"formation_energy_eV_per_atom": -1.523, "energy_above_hull_meV_per_atom": 9, "cohesive_energy_eV_per_atom": 4.24, "band_gap_eV": 3.08, "gap_is_direct": true, "least_direct_gap_eV": 3.08, "density_g_per_cm3": 2.26, "volume_Å3_per_atom": 19.33, "magnetic_order": "none", "dimensions_of_bonding": 3, "is_polar": false, "nearest_neighbours_Å": {"Si–S": 2.13, "Li–S": 2.43, "Ca–S": 3.04}, "neighbours": {"Li": "4 S at 2.43 Å [LiS₄, with angles of 94 and 148°]", "Ca": "8 S (4 at 3.04 and 4 at 3.08 Å) [CaS₈ triangular dodecahedron]", "Si": "4 S at 2.13 Å [SiS₄ tetrahedron]", "S": "1 Si at 2.13 Å, 2 Li at 2.43 Å and 2 Ca at 3.04 and 3.08 Å"}, "shortest_distances_of_other_pairs_Å": {"Li–Ca": 3.72, "Li–Si": 3.72, "Li–Li": 3.74, "Ca–Si": 3.74}, "lowest_mixture_of_other_formulas": [{"formula": "Li4SiS4", "space_group": "P-42_1c", "share_of_atoms": 0.562, "formation_energy_eV_per_atom": -1.344, "structure_is_by_analogy": true}, {"formula": "Ca2SiS4", "space_group": "Pnma", "share_of_atoms": 0.438, "formation_energy_eV_per_atom": -1.772, "structure_is_from": "the Materials Project"}], "energy_above_that_mixture_meV_per_atom": 9}, "structure": {"cell": {"a": 6.43, "c": 7.482}, "sites": [["Li", "4d", 0, 0.5, 0.25], ["Ca", "2a", 0, 0, 0], ["Si", "2b", 0, 0, 0.5], ["S", "8i", 0.1927, 0.1927, 0.339]], "relaxed_in": "r²SCAN", "before_relaxation": {"source": "a calculated one, made by putting other elements into a structure from the Materials Project or the Crystallography Open Database and relaxing it with the learned potential PET-OMat", "space_group": "I-42m", "cell": {"a": 6.457, "c": 7.496}, "sites": [["Li", "4d", 0, 0.5, 0.25], ["Ca", "2a", 0, 0, 0], ["Si", "2b", 0, 0, 0.5], ["S", "8i", 0.1926, 0.1926, 0.3377]]}}, "notes_on_the_results": {"notes": ["Through its 4 S, Li shares edges with 4 Ca, and corners with 4 Li (Li–S–Li 139°) and 4 Si. Through its 8 S, Ca shares edges with 8 Li and 2 Si, and corners with 8 Ca and 4 Si. Through its 4 S, Si shares edges with 2 Ca, and corners with 8 Li and 4 Ca.", "No moments survive from a start with parallel spins.", "The band gap is direct, at the zone-boundary point k = (0, 0, 1). Here k is in the reciprocal axes of the conventional cell."]}, "run_times": {"relaxation_and_ground_state": ["r²SCAN single point, 2 runs (8 atoms): 6 s (256 k-points) and 11 s (75 k-points, spin-polarised) on 4 vCPUs (Intel Xeon).", "r²SCAN relaxation (8 atoms, 75 k-points, 5 steps): 7 s on 4 vCPUs (AMD EPYC 9R45).", "r²SCAN single point with band energies, 2 runs (8 atoms, 75 k-points): 7 s (bands at 10 k-points) and 11 s (bands at 59 k-points) on 4 vCPUs.", "Together these used 2.8 vCPU-minutes."]}}